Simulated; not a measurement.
{"formula": "LiO2", "space_group": "P2_1/c", "property": "magnetic moments under pressure", "method": {"name": "r²SCAN, from cells of slightly less and more volume with the shape and atoms relaxed, at 0 K", "program": "dft", "known_error": "In our tests of r²SCAN on three strongly magnetic metals, the net moment's fall with pressure was within 12% of the measured one in two of them, but three times too small in YFe₂, and in 29 crystals whose d ln m/d ln V was 1 or more, another meta-GGA found no magnetic order in half, and typically differed by a factor of two in the rest."}, "notes": ["The remaining notes are on the crystal's structure and ground state.", "r²SCAN can give a metal moments that are too large, or that the real one lacks, and can choose the wrong order."], "caution": "The crystal's structure or ground state is in some doubt; see the notes after the results.", "values": {"log_moment_slope_with_log_volume": 0.07, "hydrostatic_bulk_modulus_GPa": 27.8}, "structure": {"cell": {"a": 4.549, "b": 4.818, "c": 6.292, "beta": 114.83}, "sites": [["Li", "4e", 0.2154, 0.1865, 0.2039], ["O", "4e", 0.0945, 0.7232, 0.6543], ["O", "4e", 0.3242, 0.5873, 0.2002]], "relaxed_in": "r²SCAN", "starting_structure": "a guess, made by putting other elements into another crystal's structure, and relaxing or resizing it with learned potentials"}, "ground_state": {"method": "r²SCAN", "program": "dft", "energy_above_hull_meV_per_atom": 78, "magnetic_order": "ferromagnetic", "kind_of_order_is_decided_in_this_method": false}, "notes_on_the_results": {"notes": ["With 2% less and more volume (steps of 0.02 in ln V), and the shape and atoms relaxed, in the same magnetic order, the pressure changes by +0.57 and −0.54 GPa, which is a bulk modulus of 27.8 GPa. Each 1% of volume changes a by −0.04%, b by 0.15% and c by 0.76%, and the angles too.", "The integral of the spin density's size, which is 0.35 μB per atom, changes by −0.14% when squeezed and by +0.13% when stretched, so d ln m/d ln V is 0.07. The net moment doesn't change.", "The remaining notes are on the crystal's structure and ground state.", "The crystal's relaxation moved far from the starting structure.", "Another structure of this formula, one from the Materials Project in space group Pnnm, lies 38 meV per atom below the crystal.", "The magnetic order is undecided, since the lowest states are too close to rank with confidence.", "The gap depends on the order: in r²SCAN and on the same k-points, another state, with opposed spins and no net moment, has a gap of 0.31 eV.", "The crystal's O₂ or O₃ groups have unpaired electrons, which r²SCAN spreads into a band. The superoxides of K, Rb and Cs are really insulators (Kováčik et al., 2012, arXiv:1206.1423), and this crystal may well be one too."]}, "run_times": {"this_property": ["r²SCAN relaxation in a fixed cell, 7 runs (12 atoms, 672 k-points, spin-polarised): from 17 s (2 steps) to 32 s (4 steps) on 16 vCPUs (AMD EPYC), summing to 2.7 min."]}}